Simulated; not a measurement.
{"formula": "Y2SiTe", "space_group": "R-3m", "property": "relaxed structure and formation energy", "method": {"name": "r²SCAN+rVV10", "program": "dft", "known_error": "On compounds with a large volume per atom in our tests, it missed measured formation enthalpies by 0.06 eV per atom and volumes by 1.7% on average. Its competing phases and elements may have used any of our builds. Put on one zero, their energies agreed within 0.13 meV per atom in nine of ten, but about one magnetic run in fifty ended in another state."}, "notes": ["A learned potential took the relaxation's first steps, and DFT finished it. No distortion of lower symmetry was looked for, except any that an order of spins or orbitals brings, so the crystal may be unstable against one.", "The values with spin–orbit coupling rest on a further run, with no atom moved. All the others leave it out.", "The hull is built from a list of measured and predicted phases of these elements, in the same method. Most of those were relaxed by a learned potential and then loosely by DFT, which in a few left the potential's cell as it was.", "In our tests the cohesive energies of 22 transition metals missed by 0.4 eV per atom on average, and a compound carries its elements' errors in proportion.", "The states at the Fermi level are averaged over about 0.1 eV.", "The formation energy is relative to hcp Y (ferromagnetic in r²SCAN+rVV10, unlike the real metal; the moments lower that metal by about 40 meV per Y atom), diamond Si and trigonal Te.", "Our list of phases has no other structure of this formula, so none was compared."], "values": {"formation_energy_eV_per_atom": -1.309, "energy_above_hull_meV_per_atom": 17, "cohesive_energy_eV_per_atom": 5.31, "band_gap_eV": 0.0, "states_at_fermi_level_per_eV_per_atom": 0.12, "unenhanced_sommerfeld_coefficient_mJ_per_K2_per_mol_of_atoms": 0.28, "density_g_per_cm3": 5.08, "volume_Å3_per_atom": 27.26, "magnetic_order": "none", "formation_energy_with_spin_orbit_eV_per_atom": -1.306, "band_gap_with_spin_orbit_eV": 0.0, "states_at_fermi_level_with_spin_orbit_per_eV_per_atom": 0.12, "dimensions_of_bonding": 3, "is_polar": false, "nearest_neighbours_Å": {"Y–Si": 2.89, "Y–Te": 3.15}, "neighbours": {"Y": "3 Si at 2.89 Å and 3 Te at 3.15 Å", "Si": "6 Y at 2.89 Å [octahedron, angles 86 to 94°]", "Te": "6 Y at 3.15 Å [TeY₆ octahedron, angles 84 to 96°]"}, "shortest_distances_of_other_pairs_Å": {"Y–Y": 3.94}, "lowest_mixture_of_other_formulas": [{"formula": "Y3SiTe2", "space_group": "Fddd", "share_of_atoms": 0.75, "formation_energy_eV_per_atom": -1.46, "structure_is_by_analogy": true}, {"formula": "YSi", "space_group": "Cmcm", "share_of_atoms": 0.25, "formation_energy_eV_per_atom": -0.925, "structure_is_from": "the Materials Project"}], "energy_above_that_mixture_meV_per_atom": 17}, "structure": {"cell": {"a": 4.216, "c": 21.255}, "sites": [["Y", "6c", 0, 0, 0.2604], ["Si", "3a", 0, 0, 0], ["Te", "3b", 0, 0, 0.5]], "relaxed_in": "r²SCAN+rVV10", "before_relaxation": {"source": "a calculated one from the Alexandria database", "space_group": "R-3m", "cell": {"a": 4.225, "c": 21.323}, "sites": [["Y", "6c", 0, 0, 0.2605], ["Si", "3a", 0, 0, 0], ["Te", "3b", 0, 0, 0.5]]}}, "notes_on_the_results": {"notes": ["Through its 3 Te, Y shares edges with 3 Y, and corners with 9 Y (Y–Te–Y 84 to 180°). That count leaves out Si.", "The relaxed crystal is itself among the listed phases, one from Alexandria.", "No lower state came from starting with parallel spins.", "Its electrons could fill whole bands, but these overlap the next by at least 0.78 eV."]}, "run_times": {"relaxation_and_ground_state": ["The learned potential PET-MAD, first guess at the structure, which DFT may not use (4 atoms): 9 s on 4 vCPUs (Intel Xeon).", "r²SCAN+rVV10 single point, 4 runs (4 atoms): from 4 s (108 k-points, spin-polarised) to 11 s (338 k-points, spin-polarised, light settings) on 4 vCPUs, summing to 27 s.", "r²SCAN+rVV10 relaxation, 2 runs (4 atoms): 16 s (392 k-points, 5 steps) and 37 s (2,048 k-points, 4 steps) on 4 vCPUs.", "r²SCAN+rVV10 single point with band energies (4 atoms, 500 k-points, bands at 213 k-points): 11 s on 4 vCPUs (Intel Xeon 6975P-C).", "r²SCAN+rVV10 single point with density of states (4 atoms, 1,372 k-points): 8 s on 4 vCPUs (AMD EPYC 9R45).", "r²SCAN+rVV10+SOC single point with density of states (4 atoms, 1,372 k-points): 3 s on one H100 GPU.", "Together these used 7.2 vCPU-minutes and 3 s of an H100."]}}